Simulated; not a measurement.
{"formula": "SrLa2Ir9", "space_group": "R-3m", "property": "electric field gradients and quadrupole couplings", "method": {"name": "r²SCAN", "program": "dft", "known_error": "These runs use's own PAW data, which differ from the ground state's."}, "notes": ["The gradients are for atoms at rest. Vzz is the tensor's principal value of largest size. A coupling is the size of eQVzz/h, for the isotope's tabulated quadrupole moment Q (Stone, IAEA, INDC(NDS)-0833, 2021). A site's number counts its element's sites in the structure's order.", "Spin–orbit coupling is left out, which can move the gradients at and beside Ir. In our tests it moved some heavy elements' by next to nothing, and Bi's in Bi₂Se₃ by over half."], "caution": "Some of these results are doubtful; see the notes after them.", "structure": {"cell": {"a": 5.402, "c": 26.43}, "sites": [["Sr", "3a", 0, 0, 0], ["La", "6c", 0, 0, 0.1385], ["Ir", "3b", 0, 0, 0.5], ["Ir", "6c", 0, 0, 0.3306], ["Ir", "18h", 0.1633, 0.8367, 0.4131]], "relaxed_in": "r²SCAN", "starting_structure": "a calculated one from the Alexandria database"}, "values": {"sites": {"Sr": {"Vzz_1e21_V_per_m2": 8.03, "asymmetry": 0.0, "isotope": "87Sr", "quadrupole_coupling_size_MHz": 59.2, "highest_NQR_line_MHz": 9.87}, "La": {"Vzz_1e21_V_per_m2": 2.0, "asymmetry": 0.0, "isotope": "139La", "quadrupole_coupling_size_MHz": 9.94, "highest_NQR_line_MHz": 2.13}, "Ir1": {"Vzz_1e21_V_per_m2": -20.2, "asymmetry": 0.0, "Vzz_axis": "along c", "isotope": "191Ir", "quadrupole_coupling_size_MHz": 399, "highest_NQR_line_MHz": 200}, "Ir2": {"Vzz_1e21_V_per_m2": -19.8, "asymmetry": 0.0, "Vzz_axis": "along c", "isotope": "191Ir", "quadrupole_coupling_size_MHz": 390, "highest_NQR_line_MHz": 195}, "Ir3": {"Vzz_1e21_V_per_m2": -17.8, "asymmetry": 0.31, "Vzz_axis": "at 32° to its shortest bond (to Ir)", "isotope": "191Ir", "quadrupole_coupling_size_MHz": 350, "highest_NQR_line_MHz": 178}}}, "ground_state": {"method": "r²SCAN", "program": "dft", "energy_above_hull_meV_per_atom": 28, "magnetic_order": "none"}, "notes_on_the_results": {"notes": ["By Löwdin's projections in the DFT code, Ir1's d orbitals hold 7.96 electrons, and dxy + dx²−y² − (dxz + dyz)/2 − dz² is +0.28, with z along the axis of Vzz; Ir2's d orbitals hold 7.93 electrons, and dxy + dx²−y² − (dxz + dyz)/2 − dz² is +0.34, with z along the axis of Vzz; Ir3's d orbitals hold 7.91 electrons, and dxy + dx²−y² − (dxz + dyz)/2 − dz² is +0.25, with z along the axis of Vzz. These counts move charge from anions to cations, so they compare only between sites with like neighbours, and to about 0.03 electron. A positive imbalance makes Vzz more positive, but uneven p orbitals, which aren't counted, often outweigh it.", "The gradient at Ir1, Ir2 and Ir3 is less sure than the known error says.", "At Sr and La, a coarser mesh of k-points may change the gradient by up to a quarter, or by 0.04 × 10²¹ V/m² where it is small."]}, "run_times": {"this_property": ["r²SCAN single point with electric field gradients (12 atoms, 864 k-points): 2.3 min on 4 vCPUs (Intel Xeon).", "r²SCAN single point with electric field gradients on a coarser k-mesh as a check (12 atoms, 500 k-points): 2.4 min on 4 vCPUs (Intel Xeon).", "r²SCAN single point (12 atoms, 500 k-points): 31 s on 4 vCPUs (AMD EPYC).", "Together these used 21 vCPU-minutes."]}}